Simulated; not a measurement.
{"material": "amorphous SiO₂/largely crystalline HfO₂ with an oxide layer of 50% Dy and 50% Li", "family": "dipole layers between amorphous silica and largely crystalline hafnia", "design": {"dopant": "Li", "codopant": "Dy", "share": 50}, "added_cations_1e14_per_cm2": {"Dy": 3.63, "Li": 3.63}, "method": "Learned potentials made this structure. NEP89 quenched the two films, and PET-MAD relaxed them, and then, with every mass set to 25 u, melted the middle of the stack at 5000 K, held it at 3200 K for 4.5 ps, cooled it to 1400 K in 9 ps and then to 100 K, and relaxed it. r²SCAN in our DFT code at 500 eV (PAW, Γ point, dipole correction) then relaxed it for up to 12 steps, towards 0.12 eV/Å. Atoms tagged 0 stayed where the potentials put them, and those tagged 2 moved as one body. The undoped stacks' and crystalline oxides' values were calculated beforehand in our DFT code, with the same PAW files. A threshold shift is the vacuum step of a blank, which is the same stack with a layer of HfO₂, less this stack's. The learned potential is poor for open 4f shells, so it melted Y in place of Dy, and only the DFT relaxation tells the two apart. There Dy is trivalent, with its 4f electrons held in the core, so their levels are left out of the gap.", "check_against_measurements": "This method missed its check: for six elements, differences between mean shifts were 0.32 V off, where 0.25 was allowed and predicting no change gives 0.44. That supports a large change's direction, and not its size. The other quantities are unchecked. Measured with Dy alone, in other stacks: about −0.25 V from a 1 nm cap, of which an unknown share reached the interface (Van Elshocht et al., Journal of Vacuum Science and Technology B 27, 209, 2009). No measured shift was compared for Li.", "limits": "There is no silicon channel, gate metal or fixed charge, and the layer was put at the interface by hand. The potentials have no explicit long-range electrostatics. PET-MAD's energies favour large dipoles more than r²SCAN's do, so it probably exaggerates differences between layers. The slab's free faces can set its gap. The melt's height is fixed by an assumed volume for each oxide, which the added thickness mostly repeats.", "note": "This is one small glass. Its step scatters from glass to glass by 0.6 to 1.2 V, depending on the layer, so only the mean of many is a prediction. A state's shares are as our DFT code divides it among the atoms, and another division would give other shares.", "caution": "Some of these results are doubtful; see the notes after them.", "zero_of_the_shifts": "The blank only adds HfO₂ to HfO₂, which should shift nothing, yet its vacuum step lies 0.26 ± 0.05 V from that of the stack with no layer, for an unknown cause. So the zero of these shifts is unsure by about that much, and those from the blank were mostly more negative than the measured ones.", "threshold_shift_of_all_cells_V": {"mean": -0.614, "standard_error": 0.071, "cells": 128, "mean_from_the_stack_with_no_layer": -0.349}, "r2SCAN": {"vacuum_step_hafnia_less_silica_eV": -2.734, "slab_gap_eV": 2.804, "highest_filled_state_shares": {"Si": 0.05, "O": 0.95, "Hf": 0.0, "Li": 0.0, "Dy": 0.0}, "lowest_empty_state_shares": {"Si": 0.0, "O": 0.39, "Hf": 0.61, "Li": 0.0, "Dy": 0.0}, "threshold_shift_V": 1.208, "largest_force_left_eV_per_angstrom": 0.101, "dopants": {"Dy": {"effective_coordination_number": 4.38, "oxygen_bond_angstrom": 2.204, "share_of_its_oxygens_on_Si": 0.65, "share_of_its_oxygens_on_Hf": 0.53}, "Li": {"effective_coordination_number": 3.21, "oxygen_bond_angstrom": 1.958, "share_of_its_oxygens_on_Si": 0.73, "share_of_its_oxygens_on_Hf": 0.36}}, "Si_O_Si_bridges": 39, "oxygens_on_one_Si": 19, "O_O_bonds": 0}, "structure_from_the_learned_potentials": {"cell_angstrom": [10.5, 10.5, 29.0], "elements": "Si Si O O Si O Si O Si Si O O O O O O Si O O Si O O Si O O O O O Si O O O O Si O O Si Si O O Si O Si Si O O Si Si O O O O O O Si O O O O O O O Si O O Si O Si Si O O Si O O O Hf Hf O Hf Hf O Hf Hf O O O O O O Hf O O O O O O O O O Hf Hf O O O Hf Hf O O O Hf O O O O Hf O Hf O O Hf Hf O Hf Hf Hf Hf O O O O O Hf O Hf O O O O O Hf O O O Hf Li O O Dy Dy Dy O Li O O O O Dy Li Li O", "tags": "1010111100011110001000011011000000011001111000111010100111000110000100011122122211121221221112212221211211121222212111221211212111222211212111221111111111111111", "positions_angstrom": [[10.352, 3.366, 12.28], [3.743, 7.962, 6.473], [7.458, 8.476, 12.308], [6.683, 7.696, 8.368], [9.867, 6.345, 12.133], [1.333, 8.014, 9.635], [7.151, 9.307, 18.62], [2.702, 5.628, 9.518], [7.82, 4.75, 7.526], [2.595, 2.684, 7.803], [5.491, 1.182, 6.64], [1.117, 3.136, 13.352], [6.05, 6.654, 13.513], [4.454, 9.095, 15.686], [4.345, 1.092, 11.021], [7.615, 5.301, 9.045], [2.109, 6.927, 8.783], [10.08, 1.79, 8.639], [6.202, 6.721, 10.798], [6.416, 6.373, 9.253], [4.412, 10.348, 8.602], [3.906, 3.559, 8.122], [4.159, 0.345, 7.065], [7.744, 0.62, 12.185], [6.646, 9.259, 17.135], [9.396, 4.462, 7.363], [4.296, 4.074, 10.687], [6.292, 9.806, 10.359], [6.806, 7.455, 6.757], [1.114, 6.364, 7.651], [6.284, 1.548, 9.136], [2.072, 2.208, 9.239], [2.573, 7.153, 5.621], [4.028, 4.717, 9.243], [5.128, 5.672, 8.59], [0.416, 2.284, 11.132], [10.323, 8.728, 9.912], [6.64, 1.864, 7.571], [7.368, 5.939, 6.501], [3.405, 6.765, 14.94], [1.063, 1.874, 14.472], [10.455, 6.768, 13.583], [7.617, 9.79, 11.369], [9.496, 8.738, 6.829], [3.752, 9.564, 6.173], [1.523, 3.654, 7.129], [3.773, 2.68, 14.959], [0.662, 1.405, 9.775], [3.744, 3.863, 13.844], [0.493, 5.216, 5.433], [8.281, 5.993, 12.277], [6.892, 3.44, 7.294], [0.035, 4.884, 11.704], [9.544, 8.254, 8.39], [1.056, 6.641, 6.059], [10.008, 7.558, 11.086], [8.823, 9.555, 10.299], [0.646, 10.308, 9.968], [3.296, 7.754, 8.038], [2.926, 1.389, 6.912], [8.011, 1.134, 7.173], [0.037, 0.715, 14.132], [3.206, 8.06, 15.829], [10.473, 7.84, 5.876], [5.292, 7.533, 6.141], [9.605, 1.288, 7.145], [10.063, 10.273, 6.763], [5.261, 0.484, 9.871], [0.107, 3.94, 6.425], [7.954, 8.522, 6.286], [10.096, 2.412, 6.037], [6.978, 6.934, 12.228], [0.527, 0.503, 17.853], [8.697, 5.697, 19.567], [1.998, 4.05, 21.75], [8.717, 0.549, 23.132], [7.243, 2.341, 18.044], [4.716, 7.555, 21.556], [3.47, 0.551, 23.141], [6.131, 2.301, 22.031], [3.368, 2.508, 19.226], [1.814, 9.367, 18.063], [1.902, 2.219, 17.629], [9.968, 4.053, 21.545], [0.671, 2.266, 19.894], [9.967, 0.552, 21.549], [4.766, 2.304, 23.508], [5.919, 9.259, 19.731], [4.716, 0.555, 21.553], [0.884, 5.801, 22.031], [3.097, 7.579, 17.518], [5.684, 6.918, 17.578], [8.67, 2.366, 19.531], [9.965, 7.552, 21.546], [1.997, 7.553, 21.751], [3.427, 5.606, 19.086], [10.015, 2.304, 23.505], [7.575, 9.302, 23.555], [7.574, 5.797, 23.56], [5.845, 0.279, 15.907], [6.131, 9.301, 22.033], [0.732, 2.496, 15.941], [6.092, 4.061, 17.931], [2.324, 2.301, 23.567], [9.805, 7.426, 19.552], [9.905, 0.7, 19.495], [5.606, 1.006, 17.862], [2.325, 9.302, 23.566], [0.414, 9.302, 19.844], [3.469, 7.551, 23.143], [7.246, 0.551, 21.74], [4.716, 4.059, 21.556], [1.996, 0.551, 21.753], [1.738, 8.816, 15.944], [0.884, 2.301, 22.035], [5.878, 2.304, 19.936], [7.362, 5.783, 17.996], [5.888, 5.842, 19.906], [10.016, 9.297, 23.506], [8.72, 7.548, 23.132], [9.861, 3.993, 19.39], [7.573, 2.299, 23.554], [4.356, 0.667, 19.342], [4.566, 7.392, 19.17], [0.883, 9.3, 22.034], [1.714, 5.912, 17.965], [7.247, 4.051, 21.741], [3.349, 9.205, 19.457], [0.951, 4.022, 18.098], [3.023, 0.473, 17.721], [7.243, 7.549, 21.748], [3.469, 4.051, 23.142], [10.015, 5.798, 23.502], [8.719, 4.048, 23.13], [0.702, 5.87, 19.842], [8.65, 4.043, 17.649], [4.766, 5.802, 23.517], [7.045, 9.813, 14.712], [2.323, 5.802, 23.562], [4.736, 4.024, 19.452], [0.969, 5.701, 16.128], [0.448, 7.599, 17.905], [4.768, 9.304, 23.512], [6.129, 5.799, 22.039], [4.482, 5.67, 13.686], [7.555, 1.575, 16.25], [8.1, 0.083, 18.85], [6.397, 7.764, 15.402], [8.429, 1.188, 14.064], [10.308, 7.392, 15.543], [8.2, 6.668, 16.347], [10.25, 4.073, 16.349], [5.153, 1.869, 14.935], [2.675, 1.527, 14.417], [3.292, 3.134, 16.456], [9.034, 3.036, 13.079], [3.243, 2.705, 11.834], [7.642, 9.253, 8.902], [2.175, 5.268, 14.676], [8.027, 7.96, 18.86]]}, "structure_after_r2SCAN": {"cell_angstrom": [10.5, 10.5, 29.0], "elements": "Si Si O O Si O Si O Si Si O O O O O O Si O O Si O O Si O O O O O Si O O O O Si O O Si Si O O Si O Si Si O O Si Si O O O O O O Si O O O O O O O Si O O Si O Si Si O O Si O O O Hf Hf O Hf Hf O Hf Hf O O O O O O Hf O O O O O O O O O Hf Hf O O O Hf Hf O O O Hf O O O O Hf O Hf O O Hf Hf O Hf Hf Hf Hf O O O O O Hf O Hf O O O O O Hf O O O Hf Li O O Dy Dy Dy O Li O O O O Dy Li Li O", "tags": "1010111100011110001000011011000000011001111000111010100111000110000100011122122211121221221112212221211211121222212111221211212111222211212111221111111111111111", "positions_angstrom": [[10.5, 3.422, 12.233], [3.743, 7.962, 6.473], [7.499, 8.448, 12.289], [6.683, 7.696, 8.368], [9.965, 6.336, 12.031], [1.355, 8.035, 9.622], [7.623, 9.268, 18.474], [2.699, 5.622, 9.518], [7.82, 4.75, 7.526], [2.595, 2.684, 7.803], [5.491, 1.182, 6.64], [1.293, 3.222, 13.3], [6.28, 6.55, 13.524], [4.886, 8.974, 15.444], [4.387, 1.041, 11.02], [7.615, 5.301, 9.045], [2.109, 6.927, 8.783], [10.08, 1.79, 8.639], [6.214, 6.703, 10.807], [6.416, 6.373, 9.253], [4.412, 10.348, 8.602], [3.906, 3.559, 8.122], [4.159, 0.345, 7.065], [7.74, 0.613, 12.153], [6.924, 9.191, 17.071], [9.396, 4.462, 7.363], [4.34, 4.081, 10.674], [6.316, 9.77, 10.335], [6.806, 7.455, 6.757], [1.114, 6.364, 7.651], [6.284, 1.548, 9.136], [2.072, 2.208, 9.239], [2.573, 7.153, 5.621], [4.028, 4.717, 9.243], [5.128, 5.672, 8.59], [0.494, 2.277, 11.137], [10.347, 8.747, 9.88], [6.64, 1.864, 7.571], [7.368, 5.939, 6.501], [3.587, 6.694, 14.7], [1.314, 1.883, 14.341], [10.566, 6.741, 13.478], [7.636, 9.775, 11.342], [9.496, 8.738, 6.829], [3.752, 9.564, 6.173], [1.523, 3.654, 7.129], [4.088, 2.572, 14.748], [0.672, 1.407, 9.76], [4.012, 3.794, 13.694], [0.493, 5.216, 5.433], [8.389, 5.953, 12.14], [6.892, 3.44, 7.294], [0.174, 4.905, 11.592], [9.544, 8.254, 8.39], [1.056, 6.641, 6.059], [10.044, 7.59, 11.053], [8.848, 9.569, 10.286], [0.658, 10.319, 9.972], [3.296, 7.754, 8.038], [2.926, 1.389, 6.912], [8.011, 1.134, 7.173], [0.281, 0.754, 13.95], [3.602, 7.992, 15.594], [10.473, 7.84, 5.876], [5.292, 7.533, 6.141], [9.605, 1.288, 7.145], [10.063, 10.273, 6.763], [5.291, 0.453, 9.852], [0.107, 3.94, 6.425], [7.954, 8.522, 6.286], [10.096, 2.412, 6.037], [7.081, 6.884, 12.172], [1.004, 0.424, 17.689], [9.199, 5.65, 19.392], [2.506, 3.996, 21.577], [9.225, 0.495, 22.958], [7.713, 2.283, 17.878], [5.224, 7.501, 21.383], [3.979, 0.497, 22.968], [6.64, 2.246, 21.858], [3.859, 2.45, 19.076], [2.309, 9.302, 17.88], [2.336, 2.145, 17.491], [10.476, 3.999, 21.372], [1.17, 2.186, 19.72], [10.475, 0.498, 21.376], [5.275, 2.25, 23.334], [6.446, 9.239, 19.63], [5.224, 0.501, 21.38], [1.392, 5.747, 21.858], [3.57, 7.503, 17.292], [6.163, 6.795, 17.358], [9.181, 2.308, 19.351], [10.473, 7.498, 21.373], [2.505, 7.499, 21.578], [3.925, 5.545, 18.88], [10.523, 2.25, 23.332], [8.083, 9.248, 23.382], [8.082, 5.743, 23.387], [6.206, 0.209, 15.778], [6.639, 9.247, 21.86], [1.089, 2.427, 15.855], [6.563, 3.998, 17.768], [2.832, 2.247, 23.394], [10.3, 7.377, 19.381], [10.387, 0.634, 19.321], [6.046, 1.0, 17.707], [2.833, 9.248, 23.393], [0.922, 9.242, 19.686], [3.977, 7.497, 22.97], [7.754, 0.497, 21.567], [5.225, 4.004, 21.383], [2.504, 0.497, 21.58], [2.172, 8.812, 15.794], [1.392, 2.247, 21.862], [6.388, 2.264, 19.776], [7.853, 5.709, 17.826], [6.389, 5.789, 19.726], [10.524, 9.243, 23.333], [9.228, 7.494, 22.959], [10.353, 3.944, 19.212], [8.081, 2.245, 23.381], [4.838, 0.61, 19.181], [5.063, 7.307, 18.935], [1.391, 9.246, 21.861], [2.184, 5.857, 17.761], [7.755, 3.997, 21.568], [3.874, 9.105, 19.248], [1.455, 3.971, 17.96], [3.503, 0.416, 17.575], [7.751, 7.495, 21.574], [3.977, 3.997, 22.969], [10.523, 5.744, 23.33], [9.228, 3.994, 22.957], [1.204, 5.833, 19.674], [9.132, 3.992, 17.486], [5.274, 5.748, 23.344], [7.515, 9.768, 14.689], [2.831, 5.748, 23.389], [5.214, 3.964, 19.276], [1.341, 5.627, 15.972], [0.936, 7.542, 17.741], [5.276, 9.25, 23.339], [6.637, 5.745, 21.866], [4.74, 5.576, 13.597], [7.89, 1.574, 16.064], [8.58, 0.056, 18.609], [6.9, 7.734, 15.258], [8.669, 1.208, 13.919], [10.731, 7.366, 15.419], [8.697, 6.658, 16.23], [10.648, 4.047, 16.161], [5.426, 1.691, 14.708], [2.91, 1.512, 14.18], [3.695, 3.002, 16.279], [9.201, 3.124, 13.068], [3.285, 2.659, 11.73], [7.682, 9.233, 8.881], [2.435, 5.161, 14.409], [8.519, 7.934, 18.696]]}, "notes_on_the_results": {"known_limit": "Where our DFT code holds a lanthanide's 4f shell in the core, it uses pslibrary's PAW files with an added f projector. That projector was set by agreement with VASP, so a repeat in VASP isn't wholly independent. "}, "run_times": ["melt and quench of 2 cells with the learned potential PET-MAD, 64 runs (160 atoms): 2,082 to 7,195 s each on 4 vCPUs (AMD EPYC, Intel Xeon).", "r²SCAN relaxation in our DFT code, 128 runs (160 atoms): 103 to 866 s each on 16 vCPUs (AMD EPYC, Intel Xeon).", "HSE06 single point in our DFT code, 4 runs (160 atoms): 633 to 886 s each on 16 vCPUs (AMD EPYC, Intel Xeon)."]}